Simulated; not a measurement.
{"formula": "Mg5Ir2Cu", "space_group": "Pbam", "property": "orbital make-up of the electronic states", "method": {"name": "r²SCAN, with Löwdin's projections of the states", "program": "our DFT code", "known_error": "In our tests on 61 crystals, our DFT code and VASP agreed within 0.05 eV on a centre and 1 point on a share nine times in ten, but another choice of orbitals often changes a share by 10 to 60% of itself, and typically moves a centre by 0.1 eV, or by 0.3 for an early metal's d and 0.7 for a metal's p."}, "notes": ["Our DFT code projects the states on free atoms' orbitals, made orthogonal by Löwdin's method, and our own script averages over energy, so counts and shares are approximate.", "A shell's centre is the mean energy of the middle 80% of its filled states, over all its element's atoms, and its marks are the means around their 10% and 90% points. Its count includes its share of the bonds, so a formally empty shell has one too.", "Energies are from the Fermi level, and states are counted down to −12 eV. A shell may have gaps between its marks, so its centre is a mean and needn't be a level. Weight in a distant band can pull a mark far out, and the centre too.", "Densities of states are of both spins, and are converged to about 5%, except beside narrow peaks and in dips. Those at the Fermi level are averaged over about 0.1 eV, so beside a steep edge they take in its tail.", "These states are calculated without spin–orbit coupling, which would split Ir 5d."], "caution": "Some of these results are doubtful; see the notes after them.", "values": {"filled_shells": {"Ir 5d": {"electrons_per_atom": 8.7, "centre_eV": -2.17, "lower_mark_eV": -3.6, "upper_mark_eV": -0.9}, "Cu 3d": {"electrons_per_atom": 9.9, "centre_eV": -3.26, "lower_mark_eV": -3.8, "upper_mark_eV": -2.4}}, "states_at_the_fermi_level_per_eV_per_atom": 0.37, "mean_states_per_eV_per_atom_in_ranges_from_the_fermi_level": {"−1.5 to 0 eV": 0.51, "−0.3 to 0 eV": 0.54, "0 to 0.3 eV": 0.33, "0 to 1.5 eV": 0.34}, "shares_at_the_fermi_level_percent": {"Ir 5d": 38, "Cu 3d": 2, "the rest": 60}, "states_at_the_fermi_level_per_eV_per_atom_of_its_element": {"Ir 5d": 0.55, "Cu 3d": 0.062}}, "structure": {"cell": {"a": 5.528, "b": 10.801, "c": 4.281}, "sites": [["Mg", "2a", 0, 0, 0], ["Mg", "4g", 0.0973, 0.2637, 0], ["Mg", "4h", 0.1778, 0.6095, 0.5], ["Ir", "4h", 0.1742, 0.867, 0.5], ["Cu", "2c", 0, 0.5, 0]], "relaxed_in": "r²SCAN", "starting_structure": "a calculated one from the Alexandria database"}, "ground_state": {"method": "r²SCAN", "program": "our DFT code", "energy_above_hull_meV_per_atom": 100, "magnetic_order": "none"}, "notes_on_the_results": {"notes": ["Within 1.5 eV of the Fermi level the density of states, per eV and atom and averaged over about 0.1 eV, is highest (0.92) at the lower end of that range. Within 1.5 eV of the Fermi level it is lowest (0.30) at +1.05 eV.", "The rest of the states lies in shells that aren't named, such as most elements' outer s, or in no orbital, as between the atoms. At the Fermi level it is so large that the named shells are a poor description. Most metals' empty p shells aren't projected on, so their neighbours' counts and shares take in part of that weight."]}, "run_times": {"this_property": ["Our DFT code, r²SCAN single point with density of states (16 atoms, 224 k-points, 1,080-point k-mesh for the density of states): 25 s on 16 vCPUs (AMD EPYC)."]}}